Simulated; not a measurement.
{"formula": "CdZnTe2", "space_group": "Cm", "property": "point defect", "of": {"defect": "interstitial H"}, "method": {"name": "r²SCAN+rVV10 supercell at one k-point, searched from several starting structures in PBEsol, corrected for its size, and set against HSE06's band edges", "program": "VASP 6.6.1, with our DFT code for the band edges and the permittivity, and pydefect 0.10.1 for the correction", "known_error": "Hydrogen's levels were 0.07 eV from measured ones on average in eight semiconductors; formation energies were 0.5 eV off for Schottky and Frenkel pairs, nearly all in halides, and a like calculation of neutral oxygen vacancies was 0.8 eV off."}, "notes": ["Charges from +1 to −1 were calculated, in a supercell of 48 atoms whose images lie 10.6 Å apart. There, at one mean-value k-point, away from Γ, VASP relaxed eleven defect structures with PBEsol, and then, with r²SCAN+rVV10, the best at each charge that the defect held. A relaxation stops, often at its first step in the second functional, once it is predicted to gain under 4 meV more in the first or 8 meV in the second, and that gain is counted. One that runs out of steps may have up to 50 meV left. The size correction (after Kumagai and Oba) uses a static permittivity of 10.0 to 10.6 by axis.", "H₂ is taken as no richer than at 1000 K and 1 bar, and all else is at 0 K.", "Only its likeliest places were calculated, so a lower one may have been missed. Only the nearest neighbours are listed, so longer bonds may be left out.", "The remaining notes are on the crystal's structure and ground state.", "The gap in r²SCAN+rVV10 is typically 20 to 30% too narrow, by our tests.", "With spin–orbit coupling a gap in r²SCAN+rVV10 is usually too narrow, so it needn't be nearer the real one than the gap without."], "values": {"host_band_gap_eV": 1.84, "stable_charges": [1, -1], "transition_levels": [{"charges": "+1/-1", "above_valence_band_eV": 0.83, "below_conduction_band_eV": 1.01}], "formation_energy_with_fermi_level_at_valence_band_top_eV": {"+1": 1.26, "-1": 2.92}, "formation_energy_with_fermi_level_in_mid_gap_eV": 2.0, "growth_for_these_energies": {"favours_the_defect": "most", "chemical_potentials_from_elements_at_0_K_eV": {"H": -0.71}, "in_equilibrium_with": ["H₂ gas at 1000 K and 1 bar"]}}, "structure": {"cell": {"a": 16.469, "b": 4.433, "c": 7.714, "beta": 117.39}, "sites": [["Cd", "2a", 0, 0, 0], ["Cd", "2a", 0.2414, 0, 0.9093], ["Zn", "2a", 0.4921, 0, 0.4873], ["Zn", "2a", 0.7496, 0, 0.4172], ["Te", "2a", 0.0501, 0, 0.6985], ["Te", "2a", 0.3097, 0, 0.3185], ["Te", "2a", 0.5676, 0, 0.248], ["Te", "2a", 0.8088, 0, 0.7966]], "relaxed_in": "r²SCAN+rVV10", "starting_structure": "a calculated one from the Alexandria database"}, "ground_state": {"method": "r²SCAN+rVV10", "program": "our DFT code", "energy_above_hull_meV_per_atom": 19, "magnetic_order": "none"}, "notes_on_the_results": {"notes": ["Aligned by the mean electrostatic potential, HSE06's valence-band top lies 0.23 eV below r²SCAN+rVV10's, and its conduction-band bottom 0.21 eV above r²SCAN+rVV10's, whose gap is 1.40 eV with the supercell's settings. These values leave out spin–orbit coupling, which narrows the ground state's gap by 0.25 eV. Unless it is said below, a deep level stays put while those edges move, so its depth changes by that edge's shift.", "The level (+1/−1) takes more than one electron at once (negative U), and there the charge 0 lies 0.23 eV higher with its hole self-trapped (and its self-interaction taken out).", "At a charge of +1, it has 1 Te at 1.70 Å. At a charge of −1, it has 1 Zn at 1.57 Å, and one Zn atom has moved 1.2 Å towards it.", "The following capture's numbers are only for information, and aren't settled, since one of its two states is never stable. At a charge of 0 the defect can capture an electron from the conduction-band bottom, which frees 1.24 eV. The atoms then rearrange, by 14.9 amu^½ Å in mass-weighted distance, and give 1.36 eV to phonons, which is more than that, so it gives off no light. Of that relaxation, 0.08 eV is the correction for the cell's size, mostly for the ions' polarisation beyond it. The motion and its forces are only those within the cell. An atom moves by 1.5 Å or more, so that distance is too long if a like site lies nearer. By the forces that set off that motion, the phonons' mean energy is 66 meV, and so the Huang–Rhys factor is 21. The two states' parabolas cross 0.00 eV up, which is the classical barrier to capture without light. Any error in HSE06's gap passes into these energies. This capture is at the level (0/−1), 0.60 eV above the valence-band top and 1.24 eV below the conduction-band bottom. That isn't among the levels above, since the state at a charge of 0 misses being stable by 0.23 eV where it comes nearest. In that state the hole traps itself. 35% of its orbital is on one Te, with 22% on one Zn and 11% on one H nearby. The Te's 3 bonds to Zn, of 2.65 to 2.68 Å, change by between −0.04 and +0.97 Å, and its bond to Cd, of 2.81 Å, shortens by 0.02 Å. The Te moves 0.72 Å relative to those neighbours. Farther out, one H at 3.36 Å moves most, by 2.59 Å.", "With the Fermi level at the valence-band top, the formation energy is 2.33 eV at a charge of 0. By these runs that charge is never stable.", "The remaining notes are on the crystal's structure and ground state.", "Another structure of this formula, one from the Materials Project in space group I-42d, lies 15 meV per atom below the crystal."]}, "run_times": {"this_property": ["Our DFT code, r²SCAN single point, 2 runs (8 atoms): 11 s (45 k-points) and 26 s (160 k-points) on 4 vCPUs (AMD EPYC).", "Our DFT code, r²SCAN single point with band energies, 2 runs (8 atoms, 45 k-points): 12 s (bands at 5 k-points) and 32 s (bands at 92 k-points) on 4 vCPUs (AMD EPYC).", "Our DFT code, HSE06 single point (8 atoms, 72 k-points): 2.5 min on 16 vCPUs (AMD EPYC).", "Our DFT code, r²SCAN single point with band energies (8 atoms, 80 k-points, bands at 4 k-points): 19 s on 4 vCPUs (AMD EPYC).", "Our DFT code, r²SCAN DFPT Γ-point phonons, permittivity and Born charges with their ground state (8 atoms, 96 k-points, 450-point k-mesh for the density and further k-points of its own for the field's response): 2.1 min on 16 vCPUs (AMD EPYC).", "pydefect, finite-size charge corrections, 15 runs: 2 to 3 s each on 4 vCPUs (AMD EPYC), summing to 35 s.", "Its runs, timed or not, include those on the perfect crystal, and any on an element, but not those behind its hull of competing phases."]}}